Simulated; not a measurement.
{"reaction": "YCp2(hmds) → YCp2 + hmds", "what": "Loss of hmds from (bis(trimethylsilyl)amido)bis(cyclopentadienyl)yttrium as a radical, in the gas", "ligands": {"Cp": "cyclopentadienyl", "hmds": "bis(trimethylsilyl)amido"}, "about": "Each species is calculated as one uncharged molecule in vacuum, in its lowest form found, whatever its form in a real solid, liquid or vapour. Molecules are chosen to fill series, and some have never been made.", "series": ["Loss of hmds from MCp2(hmds) as a radical, in the gas", "Loss of X from YCp2X as a radical, in the gas", "Loss of hmds from Y(hmds)Z2 as a radical, in the gas"], "method": {"program": "The DFT code, in Gaussian basis sets, with all electrons and scalar relativity (X2C).", "structures": "Shapes, conformers and spins were searched with the learned potential OrbMol-v2. The lowest few of each spin were then relaxed in PBE0-D3(BJ), which also gave the harmonic vibrations. That used x2c-TZVPPall on C and H, and the energies' basis on other atoms.", "energies": "Single points on those structures, each with a search for lower electronic states, in x2c-TZVPPall (quadruple zeta from K on) with added diffuse functions, and with no counterpoise correction. Open shells are unrestricted, and so is a singlet where that lowers it. Each species has the spin that is lowest in ωB97M-V, which is the main method. ωB97M(2) is a double hybrid. Its second-order term can fail badly for a partly filled d shell, above all in the first row.", "thermal_terms": "An ideal gas at 1 bar, of rigid rotors with PBE0-D3(BJ)'s unscaled harmonic vibrations. The entropy of modes under about 100 cm⁻¹ is damped by Grimme's formula. Only one conformer counts, so entropies and free energies of floppy molecules are rough. All the methods share these terms, and the spin–orbit shift.", "charges_and_bond_orders": "Intrinsic charges and spin populations come from the DFT code's own form of intrinsic atomic orbitals, and bond orders are Wiberg–Mayer indices in similar orbitals.", "spin_orbit_coupling": "Its shift is that of self-consistent two-component PBE0, in a triple-zeta basis with spin–orbit core potentials on heavy atoms. A light degenerate radical has its first-order lowering instead, and a free F, Cl or Br atom has its hydride's shift plus that lowering (an atom's from the DFT code's built-in PBE atom)."}, "check_against_measurements": "This reaction counts as unchecked, as the check had too few cases like it. On 30 measured transition metals' bond enthalpies (nearly all to F, Cl or methyl, and none of them to Zr or Hf), ωB97M-V is off by a mean of 18 kJ/mol (4.8%), and passes the marks that were set beforehand.", "check_of_the_search": "Of 139 random reactions that were searched again, with 2.5 times the effort and other random starts, 0 of 263 species and 2 of 32 saddles came out over 4 kJ/mol lower. The largest fall in a barrier was 41 kJ/mol (13%). The reaction enthalpies moved by a mean of 0.1 kJ/mol (0.04%). That leaves out 1 whose repeat hadn't ended.", "products_less_reactants": {"enthalpy_at_298_K_kJ_per_mol": {"ωB97M-V": 480.7, "PBE0-D3(BJ)": 456.8, "r²SCAN-D4": 446.7, "ωB97M(2)": 472.5}, "agreement": "The 4 values agree on its sign. They span 34 kJ/mol, or 7% of ωB97M-V's.", "its_parts_kJ_per_mol": {"ωB97M-V electronic energy": 487.1, "spin–orbit shift": 0.0, "PBE0-D3(BJ) zero-point energy": -7.0, "heating to 298 K": 0.6}, "PBE0-D3(BJ)_entropy_at_298_K_J_per_mol_K": 229, "ωB97M-V_Gibbs_energy_at_1_bar_kJ_per_mol": {"298 K": 413, "500 K": 364, "700 K": 317}, "D3(BJ)_dispersion's_part_of_PBE0's_value_kJ_per_mol": 48.6}, "the_broken_bond_in_PBE0-D3(BJ)": {"ligand": "hmds", "distances_Å": {"Y–N": 2.213}, "bond_order": 0.68, "relaxed_force_constant_N_per_m": 164, "ligand's_intrinsic_charge_e": -0.44, "ligand's_Bader_charge_e": -0.73, "electronic_energy_to_part_the_unrelaxed_fragments_kJ_per_mol": 489, "their_relaxation_afterwards_kJ_per_mol": {"the rest": -4, "the ligand": -22}}, "ceilings_on_the_rate": {"method": "A rough ceiling, as no path was searched: the equilibrium constant, times the rate at which the two products would rejoin if every collision of hard spheres 5 Å across did so, and at most kT/h. A barrier to rejoining, a change of spin or the need to line up makes the real rate lower, perhaps by powers of ten. It's the forward rate alone, in the high-pressure limit, so a small molecule at a reactor's pressure can be far slower, and a surface far faster. The rates aren't checked against measurements, and an error of 10 kJ/mol changes one 8-fold at 300 °C. The methods share their entropies, whose error can be tenfold too, and isn't in the spread.", "200 °C": {"log10_of_the_rate_per_s": {"ωB97M-V": -31.3, "PBE0-D3(BJ)": -28.7, "r²SCAN-D4": -27.6, "ωB97M(2)": -30.4}, "spread_across_methods_in_powers_of_ten": 3.8, "in_ωB97M-V": {"set_by": "the products' parting", "ΔH_kJ_per_mol": 479, "log10_of_the_prefactor_of_exp(−ΔH/RT)_per_s": 21.5}}, "300 °C": {"log10_of_the_rate_per_s": {"ωB97M-V": -22.1, "PBE0-D3(BJ)": -19.9, "r²SCAN-D4": -19.0, "ωB97M(2)": -21.3}, "spread_across_methods_in_powers_of_ten": 3.1, "in_ωB97M-V": {"set_by": "the products' parting", "ΔH_kJ_per_mol": 477, "log10_of_the_prefactor_of_exp(−ΔH/RT)_per_s": 21.4}}, "400 °C": {"log10_of_the_rate_per_s": {"ωB97M-V": -15.6, "PBE0-D3(BJ)": -13.7, "r²SCAN-D4": -12.9, "ωB97M(2)": -14.9}, "spread_across_methods_in_powers_of_ten": 2.6, "in_ωB97M-V": {"set_by": "the products' parting", "ΔH_kJ_per_mol": 476, "log10_of_the_prefactor_of_exp(−ΔH/RT)_per_s": 21.3}}}, "species": [{"species": "YCp2(hmds)", "name": "(bis(trimethylsilyl)amido)bis(cyclopentadienyl)yttrium", "formula": "C16H28NSi2Y", "spin": "singlet", "starts_relaxed": {"by the learned potential": 40, "by DFT, until clearly higher": 1}, "in_PBE0-D3(BJ)": {"bonds_to_the_centre": [{"ligand": "Cp", "count": 2, "binds": "by 5 of its 5 possible donor atoms", "distances_Å": {"Y–C": [2.622, 2.642, 2.652, 2.658, 2.659]}, "sum_of_those_bonds'_orders": 1.01, "ligand's_intrinsic_charge_e": -0.4}, {"ligand": "hmds", "count": 1, "distances_Å": {"Y–N": 2.213}, "bond_order": 0.68, "relaxed_force_constant_N_per_m": 164, "ligand's_intrinsic_charge_e": -0.44}], "angles_degrees": {"Cp–Y–Cp": [129], "Cp–Y–N": [114]}, "centre's_charge_e": {"intrinsic": 1.25, "Bader": 2.01}, "dipole_moment_D": 1.65, "highest_filled_level_eV": -6.03, "orbital_gap_eV": 5.11, "zero_point_energy_kJ_per_mol": 1038.4, "entropy_at_298_K_J_per_mol_K": 726, "strongest_harmonic_infrared_bands_[cm⁻¹,km/mol]": [[788, 131], [796, 504], [890, 281], [1061, 474], [1266, 152]], "atoms_Å": "Y 0.000 0.000 0.000; C 1.899 1.820 0.249; C 1.634 1.399 1.562; C 0.328 1.825 1.906; C -0.204 2.519 0.805; C 0.757 2.499 -0.228; H 2.806 1.630 -0.305; H 2.317 0.863 2.204; H -0.159 1.679 2.860; H -1.179 2.979 0.754; H 0.651 2.956 -1.202; C -2.366 -1.113 0.452; C -1.912 -1.670 -0.763; C -1.887 -0.645 -1.724; C -2.323 0.548 -1.107; C -2.628 0.255 0.237; H -2.518 -1.646 1.380; H -1.623 -2.697 -0.928; H -1.590 -0.755 -2.757; H -2.429 1.510 -1.587; H -2.996 0.954 0.973; C 3.796 -2.014 0.788; Si 2.054 -2.352 0.182; C 1.924 -4.160 -0.294; C 0.896 -2.124 1.689; N 1.509 -1.270 -1.004; Si 1.944 -1.197 -2.652; C 1.083 -2.525 -3.665; C 1.441 0.482 -3.343; C 3.795 -1.387 -2.918; H 4.517 -2.163 -0.019; H 3.895 -0.981 1.130; H 4.075 -2.675 1.612; H 2.598 -4.387 -1.124; H 0.910 -4.408 -0.615; H 2.191 -4.816 0.538; H 1.295 -2.741 2.498; H -0.121 -2.483 1.508; H 0.856 -1.119 2.136; H 1.329 -2.444 -4.727; H 1.381 -3.521 -3.329; H -0.002 -2.457 -3.565; H 2.021 1.287 -2.886; H 1.613 0.523 -4.422; H 0.380 0.700 -3.183; H 4.055 -1.275 -3.974; H 4.142 -2.373 -2.598; H 4.353 -0.638 -2.351"}}, {"species": "YCp2", "name": "bis(cyclopentadienyl)yttrium", "formula": "C10H10Y", "spin": "doublet", "⟨S²⟩_in_ωB97M-V": 0.751, "starts_relaxed": {"by the learned potential": 32, "by DFT, until clearly higher": 3}, "in_PBE0-D3(BJ)": {"bonds_to_the_centre": [{"ligand": "Cp", "count": 2, "binds": "by 5 of its 5 possible donor atoms", "distances_Å": {"Y–C": [2.611, 2.612, 2.614, 2.622, 2.627]}, "sum_of_those_bonds'_orders": 1.11, "ligand's_intrinsic_charge_e": -0.4}], "angles_degrees": {"Cp–Y–Cp": [136]}, "centre's_charge_e": {"intrinsic": 0.79, "Bader": 1.38}, "centre's_intrinsic_spin_population": 0.97, "dipole_moment_D": 0.14, "highest_filled_level_eV": -3.43, "orbital_gap_eV": 1.95, "zero_point_energy_kJ_per_mol": 439.0, "entropy_at_298_K_J_per_mol_K": 425, "strongest_harmonic_infrared_bands_[cm⁻¹,km/mol]": [[788, 168], [795, 180], [851, 52], [1038, 49], [3229, 101]], "atoms_Å": "Y 0.000 0.000 0.000; C 0.299 0.209 -2.585; C 0.656 -1.117 -2.268; C 1.850 -1.074 -1.516; C 2.226 0.276 -1.367; C 1.263 1.071 -2.023; H -0.562 0.514 -3.163; H 0.127 -2.008 -2.573; H 2.388 -1.929 -1.133; H 3.102 0.641 -0.851; H 1.276 2.148 -2.100; C -2.515 0.608 -0.362; C -2.476 -0.087 0.864; C -1.775 0.711 1.792; C -1.385 1.902 1.142; C -1.846 1.837 -0.189; H -2.990 0.266 -1.269; H -2.919 -1.052 1.060; H -1.582 0.462 2.825; H -0.852 2.728 1.589; H -1.716 2.599 -0.943"}}, {"species": "hmds", "name": "bis(trimethylsilyl)aminyl radical", "formula": "C6H18NSi2", "smiles": "C[Si](C)(C)[N][Si](C)(C)C", "spin": "doublet", "⟨S²⟩_in_ωB97M-V": 0.754}], "run_times": ["search over shapes, conformers and spins, with the learned potential OrbMol-v2, 3 runs (21 to 48 atoms): 36 to 928 s each on 4 vCPUs (AMD EPYC, Intel Xeon).", "PBE0-D3(BJ) relaxations and vibrations, in the DFT code (48 atoms): 699 s on 32 vCPUs (AMD EPYC).", "single points in four functionals, with PBE0's charges and bond orders, in the DFT code (48 atoms): 579 s on 32 vCPUs (Intel Xeon).", "PBE0-D3(BJ) relaxations and vibrations, in the DFT code, 2 runs (21 to 27 atoms): 251 to 814 s each on 8 vCPUs (AMD EPYC).", "single points in four functionals, with PBE0's charges and bond orders, in the DFT code, 2 runs (21 to 27 atoms): 218 to 491 s each on 8 vCPUs (AMD EPYC).", "PBE0 single points without and with spin–orbit coupling, in the DFT code (48 atoms): 89 s on 16 vCPUs (Intel Xeon).", "PBE0 single points without and with spin–orbit coupling, in the DFT code, 2 runs (21 to 27 atoms): 136 to 301 s each on 8 vCPUs (AMD EPYC).", "PBE0-D3(BJ) single points of the two unrelaxed fragments, in the DFT code (21 atoms): 36 s on 16 vCPUs (AMD EPYC)."]}